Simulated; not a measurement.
{"title": "Cl₂ breaking its Cl–Cl bond, on bare Cu(110)", "sort": "an etchant's dissociation", "process": "chemical etching, by neutral molecules or atoms in a vacuum, with no ions, light or solvent", "equation": "the surface + Cl₂(g) → 2 Cl (each on 2 Cu)", "notation": "A star marks an atom that is bound to the rest of the solid, a dot a dangling bond, and (g) one molecule or atom in the gas.", "surface": "bare Cu(110).", "molecules": ["Cl₂, chlorine"], "series": [{"series": "A molecule breaks one of its bonds on a bare surface (the surface: bare Cu(110))", "what_changes": "the etchant", "here": "Cl₂"}, {"series": "A molecule breaks one of its bonds on a bare surface (the etchant: Cl₂)", "what_changes": "the surface and its site", "here": "bare Cu(110)"}], "method": {"slab": "The slab was cut from the bulk crystal, with 6 atomic layers. The lowest 2 are held at the bulk's places. For this record DFT relaxed all but the 24 held atoms of the slab's 72 (Cu₇₂), in a periodic cell of 10.07 by 10.68 Å at 90° (1.08 nm²) that is 22.5 Å high.", "dft": "Plane-wave PAW DFT, with a cutoff of 510 eV (around which the plane waves fade out), a 4×4 mesh of k-points shifted from Γ by 0.5 and 0.5 of a step, Gaussian smearing of 0.2 eV and a dipole correction. Each gas is one molecule in a box, at the same cutoff. Structures were converged on r²SCAN+rVV10's own forces, to 0.03 eV/Å unless a doubt says otherwise, by our optimiser, in which a learned potential only chooses the next point. Each energy is then a single point with a search for lower electronic states, magnetic ones included. The values in rev-vdW-DF2 and RPBE are such single points on r²SCAN+rVV10's structures, and not those methods' own minima or saddles. RPBE has no dispersion term, so can put a state that dispersion binds, as it does a large adsorbed molecule, far too high.", "search": "Paths were searched with the potential PET-MAD (PET-MAD-S 1.6, learned from r²SCAN without spin), with D3(BJ) added. From 8 choices of reacting atoms it relaxed 80 poses with the bonds half made, tried to climb from 16 of them to saddles, and drove the bonds from 10 other starts, and found 10 paths, repeats included. The choices were of these sorts: with only Cl drawn to Cu; with Cl drawn to Cu and Cl to Cu. One of the lowest paths was then tried in DFT. A lower path, or another reaction altogether, may exist. Any barrier between the gas and the path's start wasn't searched for in DFT. Beside those counts, a second search from 39 new starts, with another learned potential, offered DFT no further path. The lowest product was sought from poses of the whole gas, and then by 400 relaxations in another learned potential, with the fragments set down at random sites or as in like cases' products. DFT relaxed 4 of the forms that those searches gave. The times that are listed leave out those searches' runs on the potentials.", "zero_point_terms": "They are harmonic, from the vibrations of 4 atoms at and around the reacting bonds, with all the others held."}, "known_errors": ["This sort of step hasn't been checked against measurements. Where 17 saddles from the same search were set against experiments, mostly for small molecules on silicon and metals, r²SCAN+rVV10's energy from the gas was off by 0.38 eV on average (70% of their mean size), and too low in 16. In a related check of 14 measured bonds of H, O, Cl and I atoms to metals, r²SCAN+rVV10 overbound by a mean 12% (28% in the four with a halogen), where RPBE erred by 5%.", "In a random 44 steps with a whole barrier, a harder search from another seed moved that by a mean 0.04 eV (3%), and lowered no highest saddle by over 0.05 eV, but in two it found only a barrier 0.3 or 0.5 eV (5 or 48%) higher. Of eight with a partial or stray path, it lowered one by 1.05 eV (75% of those barriers' mean). Of 11 with no barrier, it gave a saddle in one. ", "Energies are electronic ones, extrapolated to no smearing, with no zero-point, thermal or entropy terms and no spin–orbit coupling. They hold for this slab and coverage, and the slab's size wasn't varied for this case."], "reacting_bonds": {"mechanism_searched": "One Cl–Cl bond parts. The halves were drawn towards open atoms of the surface, but are free to end anywhere, or to part further.", "site_and_mechanism": "with Cl drawn to Cu and Cl to Cu", "bonds_to_break": ["Cl73–Cl74"], "pairs_that_the_search_drew_together": ["Cu61–Cl73", "Cu64–Cl74"]}, "outcome": "No barrier was found along this path. DFT followed it downhill to the reacted state. It starts 0.39 eV below the reactants apart, with the gas's nearest atom 3.0 Å from one of the surface's.", "values": [{"quantity": "barrier from the path's start to its end", "definition": "No saddle was found, in r²SCAN+rVV10. The other methods didn't test that.", "eV": {"r²SCAN+rVV10": 0.0}}, {"quantity": "reaction energy", "definition": "The energy of the path's end less that of the reactants apart. It's negative where the step releases energy. The product is the minimum in which this path ends, and may not be the lowest.", "eV": {"r²SCAN+rVV10": -5.13, "rev-vdW-DF2": -4.39, "RPBE": -3.7}, "agreement": "The slab's 2 methods with dispersion agree on the sign, and span 0.74 eV, or 14% of r²SCAN+rVV10's value. RPBE, without dispersion, has the same sign as r²SCAN+rVV10.", "zero_point_term_to_add_eV": {"r²SCAN+rVV10": 0.02}}], "notes": ["A separate search over sites and conformers found no product of this equation alone that lies more than 0.05 eV below this path's."], "states": {"about": "All of these are r²SCAN+rVV10's, unless a key names another method. An atom's number is its place in the cell, and a bonded neighbour is any atom within about 1.3 times the sum of the covalent radii, which at a saddle can be a mere contact. Energies count from the surface before the step, with any arriving gas far away. Where a molecule has no bound empty level, its LUMO is a state of its box. A d band's centre is taken from 10 eV below the Fermi level to 5 eV above. The dipole is the whole cell's, and is positive where its positive end is on top.", "in_order": [{"state": "the surface before the step", "is": "a minimum", "bonded_neighbours_Å": {"Cu61": "Cu41 2.45, Cu49 2.46, Cu50 2.46, Cu52 2.46, Cu53 2.46, Cu70 2.52, Cu64 2.52", "Cu64": "Cu44 2.45, Cu56 2.46, Cu53 2.46, Cu55 2.46, Cu52 2.46, Cu61 2.52, Cu67 2.52"}, "bader_charges_e": {"Cu61": 0.0, "Cu64": 0.0}, "work_function_eV": 4.54, "d_band_centres_from_the_fermi_level_eV": {"Cu61": -2.46, "Cu64": -2.46}, "dipole_e_Å": -0.02}, {"state": "the arriving gas", "is": "a molecule of Cl₂", "lengths_Å": {"Cl73–Cl74": 1.99}, "bonded_neighbours_Å": {"Cl73": "Cl74 1.99", "Cl74": "Cl73 1.99"}, "bader_charges_e": {"Cl73": 0.0, "Cl74": 0.0}, "homo_lumo_gap_eV": {"r²SCAN+rVV10": 3.47}}, {"state": "the path's start", "is": "no minimum, but the point from which DFT's free relaxation began, as the potential's search placed it", "energy_eV": -0.39, "lengths_Å": {"Cl73–Cl74": 2.13, "Cu61–Cl73": 2.96, "Cu64–Cl74": 4.02}}, {"state": "the path's end", "is": "a minimum", "energy_eV": -5.13, "lengths_Å": {"Cl73–Cl74": 5.03, "Cu61–Cl73": 2.24, "Cu64–Cl74": 2.24}, "bonded_neighbours_Å": {"Cu61": "Cl73 2.24, Cu53 2.49, Cu52 2.49, Cu41 2.49, Cu64 2.50, Cu50 2.52, Cu49 2.53, Cu70 2.53", "Cu64": "Cl74 2.24, Cu52 2.49, Cu53 2.49, Cu44 2.49, Cu61 2.50, Cu55 2.52, Cu56 2.53, Cu67 2.53", "Cl73": "Cu61 2.24, Cu70 2.24", "Cl74": "Cu64 2.24, Cu67 2.24"}, "bader_charges_e": {"Cu61": 0.22, "Cu64": 0.22, "Cl73": -0.56, "Cl74": -0.56, "sum over the atoms from the gas": -1.12}, "work_function_eV": 5.14, "dipole_e_Å": -0.43, "other_bonds_since_the_reactants": "Cu67–Cl74 and Cu70–Cl73 formed"}]}, "structures": {"about": "Positions in Å of the reacting groups and the atoms that hold them, with the vacuum along +z. The minima and saddles are r²SCAN+rVV10's. The slab is periodic in its plane, so two bonded atoms may be printed a cell apart.", "the path's start": "Cu41 7.56 0.00 9.83; Cu44 10.08 0.00 9.78; Cu49 6.31 -1.76 11.12; Cu50 6.31 1.76 11.12; Cu52 8.82 -1.76 11.11; Cu53 8.82 1.76 11.11; Cu55 11.34 -1.78 11.09; Cu56 11.34 1.78 11.09; Cu61 7.57 0.00 12.39; Cu64 10.10 0.00 12.25; Cu67 12.61 0.00 12.23; Cu70 5.05 0.00 12.26; Cl73 7.88 -0.13 15.34; Cl74 9.78 -0.52 16.23", "the path's end": "Cu41 7.55 0.00 9.80; Cu44 10.07 0.00 9.80; Cu49 6.29 -1.79 11.03; Cu50 6.29 1.79 11.03; Cu52 8.81 -1.76 11.06; Cu53 8.81 1.76 11.06; Cu55 11.33 -1.79 11.03; Cu56 11.33 1.79 11.03; Cu61 7.56 0.00 12.28; Cu64 10.06 0.00 12.29; Cu67 12.59 0.00 12.29; Cu70 5.03 0.00 12.28; Cl73 6.30 -0.01 14.13; Cl74 11.33 0.00 14.13"}, "run_times": ["search for the step's paths with the learned potential PET-MAD and D3(BJ) (74 atoms): 530 s on 16 vCPUs (AMD EPYC).", "starts for a second search with the learned potential PET-MAD and D3(BJ) (74 atoms): 249 s on 8 vCPUs (AMD EPYC).", "searches for saddles and their ends with a learned potential, and not DFT (74 atoms): 14 s on one shared H100.", "r²SCAN+rVV10 relaxation, with the learned potential PET-MAD choosing the steps, 5 runs (72 to 74 atoms): 168 to 612 s each on 16 vCPUs (AMD EPYC 9755, Intel Xeon 6975P-C).", "r²SCAN+rVV10 single point, with a search for lower electronic states, 7 runs (72 to 74 atoms): 471 to 1,864 s each on 16 vCPUs (AMD EPYC, AMD EPYC 9755, AMD EPYC 9R45, Intel Xeon).", "r²SCAN+rVV10 relaxation of a molecule in the DFT code, with the learned potential PET-MAD choosing the steps (2 atoms): 10 s on 8 vCPUs (AMD EPYC).", "r²SCAN+rVV10 single point of a molecule in the DFT code, with a search for lower electronic states (2 atoms): 13 s on 8 vCPUs (AMD EPYC).", "r²SCAN+rVV10 search for saddles and their ends in the DFT code, with the learned potential PET-MAD choosing the steps (74 atoms): 1,499 s on 16 vCPUs (AMD EPYC).", "rev-vdW-DF2 single point of a molecule in the DFT code, with a search for lower electronic states (2 atoms): 9 s on 8 vCPUs (AMD EPYC).", "RPBE single point of a molecule in the DFT code, with a search for lower electronic states (2 atoms): 5 s on 8 vCPUs (AMD EPYC).", "rev-vdW-DF2 single point, with a search for lower electronic states, 2 runs (72 to 74 atoms): 364 to 470 s each on 16 vCPUs (AMD EPYC).", "RPBE single point, with a search for lower electronic states, 2 runs (72 to 74 atoms): 372 to 451 s each on 16 vCPUs (AMD EPYC, Intel Xeon).", "r²SCAN+rVV10 force constants by finite differences in the DFT code, 2 runs (72 to 74 atoms): 1,040 to 1,777 s each on 16 vCPUs (Intel Xeon).", "r²SCAN+rVV10 force constants by finite differences in the DFT code (2 atoms): 23 s on 8 vCPUs (AMD EPYC)."]}